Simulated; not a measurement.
{"formula": "Rb3DyTm2O6", "space_group": "C2/m", "property": "refractive index and optical absorption", "method": {"name": "r²SCAN by independent particles, moved to HSE06's gap, without excitons, local fields, phonons or spin–orbit coupling", "program": "our DFT code", "known_error": "We have no test with 4f electrons held in the core, and in our tests on 54 other crystals with direct gaps over 1.2 eV, it missed the refractive index measured below the gap by 3% on average."}, "notes": ["The 4f electrons of Dy and Tm are held in the core, so every transition from or to them is missing, and the real crystal can absorb light below these onsets.", "Coordinates of k are in the reciprocal axes of the conventional cell.", "The remaining notes are on the crystal's structure and ground state.", "Dy and Tm are calculated as trivalent, with their 4f electrons held in the core, so those moments and levels are left out. Their PAW files are pslibrary's, regenerated with an added f projector that was set by agreement with VASP.", "Tm's empty 4f level may really lie below the conduction band, and narrow the gap.", "The gap in r²SCAN is usually too narrow, unless a real 4f level lies inside it."], "structure": {"cell": {"a": 5.948, "b": 10.303, "c": 6.788, "beta": 106.98}, "sites": [["Rb", "2a", 0, 0, 0], ["Rb", "4g", 0, 0.3331, 0], ["Dy", "2d", 0, 0.5, 0.5], ["Tm", "4h", 0, 0.1667, 0.5], ["O", "4i", 0.2202, 0, 0.6739], ["O", "8j", 0.2269, 0.3311, 0.674]], "relaxed_in": "r²SCAN", "starting_structure": "a calculated one from the Alexandria database"}, "values": {"refractive_index_at_long_wavelengths": 1.82, "electronic_permittivity": 3.33, "refractive_index_at_589_nm": 1.85, "refractive_index_at_589_nm_by_polarisation": {"perpendicular to the ab plane": 1.81, "along b": 1.87, "along a": 1.87}, "birefringence_at_long_wavelengths": 0.058, "birefringence_at_589_nm": 0.061, "abbe_number": 44, "onset_of_direct_absorption_at_1_per_μm_eV": 5.32, "onset_above_band_gap_eV": 0.19, "onset_of_direct_absorption_at_10_per_μm_eV": 5.61, "direct_absorption_at_589_nm_per_μm": 0, "efficiency_of_an_ideal_solar_cell_0.5_μm_thick_by_direct_absorption_percent": 0.0}, "ground_state": {"method": "r²SCAN", "program": "our DFT code", "energy_above_hull_meV_per_atom": 1, "magnetic_order_without_4f_moments": "none"}, "notes_on_the_results": {"notes": ["Every transition is moved up by 1.00 eV, which makes the least direct gap 5.22 eV, as in HSE06. The band gap in HSE06 is 5.12 eV, and without phonons nothing is absorbed between the two.", "The transition across r²SCAN's least direct gap, at a point near k = (0.5, 0.41, −0.5), is forbidden or nearly so: its Kane energy 2|p|²/m is under 0.01 eV. The first transition at that point whose mean Kane energy is 1 eV or more lies 2.88 eV higher.", "The polarisations' onsets lie close together: their spread, from where one reaches 1 per μm to where all do, is 0.05 eV.", "Up to 12 eV, the mean ε₂, smoothed by 0.1 eV, has peaks of 2.7 at 7.4 eV, 2.7 at 8.1 eV and 4.6 at 9.7 eV.", "The onsets share the error of HSE06's gap. In our tests on crystals other than halides to which it gave 4 to 6 eV, HSE06 missed 14 measured band gaps by 0.4 eV on average, nearly always too narrow, and 28 edges of absorption by as much, either way."]}, "run_times": {"this_property": ["Our DFT code, HSE06 single point with band energies (12 atoms, 30 k-points, bands at 8 k-points): 64 s on 16 vCPUs (AMD EPYC).", "Our DFT code, r²SCAN single point with independent-particle optics (12 atoms, 100 k-points, 104 bands, k·p interpolation between the k-points): 1.7 min on 4 vCPUs (Intel Xeon).", "Our DFT code, r²SCAN single point with independent-particle optics (12 atoms, 100 k-points, 1 k-point for the optics, 38 empty bands): 40 s on 4 vCPUs (Intel Xeon).", "Together these used 27 vCPU-minutes."]}}